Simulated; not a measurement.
{"formula": "Sr2Rh4AuSb3", "space_group": "P-4m2", "property": "Mössbauer parameters", "of": {"nucleus": "121Sb"}, "method": {"name": "r²SCAN", "program": "dft", "known_error": "In our tests its isomer shifts missed 16 measured ones by 0.5 mm/s on average, and its quadrupole couplings missed 83 measured ones of various elements, three of them Sb's, by 10% in the median."}, "notes": ["The parameters are for atoms at rest. Velocities are for the γ ray of 37.13 keV. The coupling is eQVzz, for the ground level's tabulated quadrupole moment Q of −543 mb (Stone, IAEA, INDC(NDS)-0833, 2021). A site's number counts its element's sites in the structure's order.", "The hyperfine field rests on the calculated magnetic order, leaves out its orbital and dipolar parts, and isn't given as a value. At Sb in Pd₂MnSb it was 15% too large (Phys. Rev. C 13, OSTI 7362589).", "The isomer shift is against InSb, from the density at the nucleus by a straight line that is fitted to the measured shifts of 16 sites. In our tests that line put InSb itself at +0.47 mm/s, and not at zero. How well it ranks similar crystals hasn't been tested.", "Spin–orbit coupling is left out, which can move the gradients at and beside Au and Sb. In our tests it moved some heavy elements' by next to nothing, and Bi's in Bi₂Se₃ by over half.", "The gradients are those of the magnetic state, whose order, uneven filling of the orbitals or slight distortion can give a site a gradient or an asymmetry that the structure's symmetry forbids."], "caution": "The crystal's structure or ground state is in some doubt; see the notes after the results.", "structure": {"cell": {"a": 4.521, "c": 10.606}, "sites": [["Sr", "2g", 0, 0.5, 0.2563], ["Rh", "1a", 0, 0, 0], ["Rh", "1b", 0.5, 0.5, 0], ["Rh", "2g", 0, 0.5, 0.6303], ["Au", "1c", 0.5, 0.5, 0.5], ["Sb", "1d", 0, 0, 0.5], ["Sb", "2g", 0, 0.5, 0.8712]], "relaxed_in": "r²SCAN", "starting_structure": "a calculated one from the Alexandria database"}, "values": {"sites": {"Sb1": {"isomer_shift_mm_per_s": 0.98, "quadrupole_coupling_mm_per_s": 5.27, "Vzz_1e21_V_per_m2": -12.0, "asymmetry": 0, "Vzz_axis": "along c", "contact_hyperfine_field_T": null}, "Sb2": {"isomer_shift_mm_per_s": 1.95, "quadrupole_coupling_mm_per_s": 3.38, "Vzz_1e21_V_per_m2": -7.71, "asymmetry": 0.44, "Vzz_axis": "along c (towards a neighbouring Rh)", "contact_hyperfine_field_T": null}}, "mean_isomer_shift_mm_per_s": 1.63}, "ground_state": {"method": "r²SCAN", "program": "dft", "energy_above_hull_meV_per_atom": 31, "magnetic_order": "antiferromagnetic", "kind_of_order_is_decided_in_this_method": false}, "notes_on_the_results": {"notes": ["At Sb1 the calculation gives a contact hyperfine field of zero.", "At Sb2 the calculation gives a contact hyperfine field of size 2.4 T.", "By Löwdin's projections, Sb1's valence shell holds 1.51 s and 3.43 p electrons, of which the p orbital along the axis of Vzz holds 1.20 electrons, and the two across it 1.12 each on average; Sb2's valence shell holds 1.46 s and 3.38 p electrons, of which the p orbital along the axis of Vzz holds 1.14 electrons, and the two across it 1.12 each on average. These counts move charge from anions to cations, so they compare only between sites with like neighbours, and to about 0.03 electron. In our tests an imbalance of under 0.2 electron followed the gradient poorly. In a few test crystals an s electron was worth about −19 mm/s of shift, and a p electron +1.", "The remaining notes are on the crystal's structure and ground state.", "The magnetic order is undecided, since the lowest states are too close to rank with confidence. DFT often gives a metal weak moments that the real one lacks, so this one's may not be real."]}, "run_times": {"this_property": ["r²SCAN single point with electric field gradients, 2 runs (20 atoms, spin-polarised): 75 s (256 k-points) and 2.3 min (484 k-points) on 16 vCPUs (AMD EPYC).", "r²SCAN single point (20 atoms, 256 k-points, spin-polarised): 97 s on 16 vCPUs (AMD EPYC).", "Together these used 83 vCPU-minutes."]}}